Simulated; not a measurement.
{"series": "The hops that limit the travel of guests between the sites in θ-Al2O3, at the charge 0", "what_changes": "the guest", "about": "These values are gathered from the members' own records, and the series may have further members that aren't given here. A pair of members is compared in the methods that have both. The methods disagree on it if two put it in opposite orders, each by more than any stated margin, and it's otherwise too close to tell if one is within that margin. Signs are counted likewise. A percentage is null where the mean size is within the margin. Agreement between methods doesn't show that they're right.", "quantities": [{"quantity": "the migration volume, in Å³", "methods_and_checks": ["Plane-wave PAW DFT, from supercells' stresses, with each method on its own lattice. This kind missed its check against measurements. The main methods missed five measured migration volumes, all small, by 93% of their mean size on average. Only one was in a host with a gap, germanium, where r²SCAN has the right sign but over twice the size. No saddle's anisotropy was checked. A migration volume can depend on the supercell's size, mostly in oxides and Ge. In r²SCAN a larger supercell changed 13 of 77 migration volumes by over 10% and 0.5 Å³, with a median of 19% among those. Ten of them were among the 32 in oxides, and two among the five in Ge."], "members": [{"member": "an interstitial Ar", "PBEsol": 0.0}, {"member": "an interstitial Co"}, {"member": "an interstitial Cr"}, {"member": "an interstitial Ge"}, {"member": "an interstitial He"}, {"member": "an interstitial Ni"}, {"member": "an interstitial Pd"}, {"member": "an interstitial Pt"}, {"member": "an interstitial S"}, {"member": "an interstitial Si"}, {"member": "an interstitial Sn"}, {"member": "an interstitial Zn", "r²SCAN": 4.6, "HSE06": 4.5, "PBEsol": 4.5}]}]}